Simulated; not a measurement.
{"formula": "SrO", "space_group": "Pm-3m", "property": "dielectric response", "method": {"name": "r²SCAN perturbation theory, at 0 K", "program": "dft", "known_error": "In our tests against measurements, in r²SCAN, electronic permittivities of main-group and closed-shell compounds were typically 4% too high (65 crystals), and static ones over 40 were from 6 to 130% too high, the largest worst (8, mostly measured at room temperature)."}, "notes": ["The indices and the reflectance, at normal incidence, hold well below the gap and above the vibrations, and the polarisability is by Clausius and Mossotti's relation.", "The listed frequencies are harmonic, at Γ and transverse, with each degenerate set given once. Stability away from Γ wasn't calculated.", "The remaining notes are on the crystal's structure and ground state.", "The gap in r²SCAN is typically 20 to 30% too narrow, by our tests."], "values": {"static_permittivity": 53.8, "electronic_permittivity": 4.09, "ionic_permittivity": 49.7, "refractive_index": 2.02, "principal_refractive_indices": [2.022, 2.022, 2.022], "birefringence": 0.0, "reflectance_below_the_gap": 0.114, "electronic_polarisability_Å3_per_formula_unit": 3.62, "static_permittivity_tensor": [[53.8, 0, 0], [0, 53.8, 0], [0, 0, 53.8]], "electronic_permittivity_tensor": [[4.09, 0, 0], [0, 4.09, 0], [0, 0, 4.09]], "born_charges_e": [{"site": "Sr", "mean": 2.57}, {"site": "O", "mean": -2.57}], "infrared_active_frequencies_cm-1": [127], "permittivity_that_each_adds": [49.7], "other_optical_frequencies_cm-1": [], "highest_polar_longitudinal_frequency_cm-1": 461}, "measured": ["Measured on SrO (Fm-3m): electronic permittivity 3.46.", "Measured on SrO (rocksalt, Fm-3m): electronic permittivity 3.46.", "Measured on SrO (NaCl type, Fm-3m): electronic permittivity 3.31.", "Measured on SrO (Fm-3m): highest zone-centre phonon 224.2 cm⁻¹ (TO mode).", "Measured on SrO (Fm-3m): highest zone-centre phonon 227 cm⁻¹ (infrared dielectric response).", "Measured on SrO (Fm-3m): refractive index 1.871 (at 589 nm).", "Measured on SrO (Fm-3m): refractive index 1.87 (at 589.3 nm, 293 K).", "Measured on SrO (Fm-3m): refractive index 1.8695 (at 600 nm).", "Measured on SrO (Fm-3m): static permittivity 13.3 (273 K, dielectric measurement at 2 MHz).", "Measured on SrO (Fm-3m): static permittivity 13.", "Measured on SrO (Fm-3m): zone-centre LO phonon 487 cm⁻¹ (approximate, from high-frequency cut-off, second-order Raman).", "Measured on SrO (Fm-3m): zone-centre LO phonon 472 cm⁻¹."], "structure": {"cell": {"a": 3.103}, "sites": [["Sr", "1a", 0, 0, 0], ["O", "1b", 0.5, 0.5, 0.5]], "relaxed_in": "r²SCAN", "starting_structure": "a calculated one from the Open Quantum Materials Database"}, "ground_state": {"method": "r²SCAN", "program": "dft", "energy_above_hull_meV_per_atom": 381, "magnetic_order": "none"}, "notes_on_the_results": {"notes": ["The ions' part of the static permittivity comes from the vibration at 127 cm⁻¹, whose kinetic energy is 85% O and 15% Sr.", "The structure's symmetry forbids piezoelectricity.", "The remaining notes are on the crystal's structure and ground state.", "The crystal lies 381 meV per atom above another structure of this formula, a measured one (COD 7200689) in space group Fm-3m."]}, "run_times": {"this_property": ["r²SCAN DFPT Γ-point phonons, permittivity and Born charges with their ground state (2 atoms, 500 k-points, further k-points of its own for the field's response): 8 s on 4 vCPUs (AMD EPYC)."]}}